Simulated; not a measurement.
{"formula": "IrP3O9", "space_group": "P-1", "property": "Seebeck coefficient against doping and temperature", "of": {"carriers": "holes"}, "method": {"name": "Boltzmann equation at a constant relaxation time, on r²SCAN's bands with spin–orbit coupling", "program": "The DFT code and BoltzTraP2 26.3.1", "known_error": "In our only tests with gaps over 1 eV in r²SCAN, on three oxides and TiCoSb, whose gaps reach 2.2 eV, it fell short of all 14 measured coefficients, typically by a third. Our checks add no k-points between the lines that a note describes, so a value can occasionally be off by several times what they show, above all where many bands cross near an edge, as in a supercell."}, "notes": ["Each mass is that of one parabolic band with as many holes and the same conductivity or Seebeck coefficient.", "The values without an axis are for grains of all orientations side by side. In so low a symmetry the axes are the conductivity's principal ones, which are found anew at each doping and temperature.", "While one sign of carrier conducts, the coefficient depends on how the relaxation time changes with energy, and not on its length. The second set of values has scattering in proportion to the density of states, which in doped crystals missed measurements by more, nearly always falling short, and sometimes had the wrong sign.", "The highest power factor is sought among the dopings of 10¹⁷ to 10²¹ per cm³ that give the coefficient the carriers' own sign, and leave the Fermi level within 0.5 eV of the gap.", "Doping only moves the Fermi level in the static crystal's bands, which is crude at 10²¹ per cm³. Phonon drag and polarons are left out, and whether the crystal can be so doped or so heated isn't calculated.", "The remaining notes are on the crystal's structure and ground state.", "In our tests on compounds of Rh, Ir, Pd, Pt or Au with oxygen or a halogen, the gap in r²SCAN was typically 30 to 50% narrower than HSE06's, which may itself be too wide.", "With spin–orbit coupling a gap in r²SCAN is usually too narrow, so it needn't be nearer the real one than the gap without."], "caution": "Some of these results are doubtful; see the notes after them.", "values": {"net_doping_per_cm3": [1e+18, 1e+19, 1e+20, 1e+21], "seebeck_coefficient_microvolt_per_K": {"300 K": [746, 547, 349, 147], "600 K": [777, 579, 380, 176], "900 K": [789, 590, 391, 187]}, "seebeck_coefficient_with_scattering_by_density_of_states_microvolt_per_K": {"300 K": [722, 523, 326, 136], "600 K": [771, 573, 374, 173], "900 K": [786, 588, 389, 186]}, "seebeck_coefficient_by_axis_microvolt_per_K": {"best conducting": {"300 K": [751, 553, 354, 151], "600 K": [778, 580, 381, 177], "900 K": [789, 590, 391, 186]}, "second": {"300 K": [728, 530, 334, 139], "600 K": [781, 582, 384, 183], "900 K": [797, 599, 400, 198]}, "third": {"300 K": [708, 510, 308, 100], "600 K": [751, 552, 354, 153], "900 K": [773, 575, 376, 174]}}, "conductivity_over_relaxation_time_1e18_per_ohm_m_s": {"300 K": [0.0028, 0.028, 0.28, 2.5], "600 K": [0.0017, 0.017, 0.17, 1.5], "900 K": [0.0012, 0.012, 0.12, 1.1]}, "conductivity_over_relaxation_time_by_axis_1e18_per_ohm_m_s": {"best conducting": {"300 K": [0.0071, 0.071, 0.7, 6.3], "600 K": [0.0044, 0.044, 0.43, 3.9], "900 K": [0.0031, 0.03, 0.3, 2.7]}, "second": {"300 K": [0.00075, 0.0074, 0.073, 0.61], "600 K": [0.00043, 0.0043, 0.043, 0.38], "900 K": [0.00031, 0.0031, 0.031, 0.28]}, "third": {"300 K": [0.00067, 0.0066, 0.064, 0.45], "600 K": [0.0003, 0.003, 0.029, 0.24], "900 K": [0.00019, 0.0019, 0.019, 0.16]}}, "fermi_level_below_the_valence_band_top_eV": {"300 K": [-0.18, -0.12, -0.06, 0.01], "600 K": [-0.4, -0.28, -0.16, -0.03], "900 K": [-0.63, -0.45, -0.27, -0.08]}, "conductivity_mass_in_electron_masses": {"300 K": [9.9, 10, 10, 12], "600 K": [17, 17, 17, 19], "900 K": [24, 24, 24, 27]}, "seebeck_mass_in_electron_masses": {"300 K": [7.1, 7.1, 7.0, 5.9], "600 K": [4.5, 4.5, 4.4, 3.9], "900 K": [3.3, 3.3, 3.2, 2.9]}, "highest_power_factor_over_relaxation_time_1e10_W_per_m_K2_s": {"300 K": 5.8, "600 K": 4.7, "900 K": 3.7}, "doping_at_that_power_factor_per_cm3": {"300 K": 6e+20, "600 K": 7e+20, "900 K": 8e+20}, "seebeck_coefficient_at_that_power_factor_microvolt_per_K": {"300 K": 192, "600 K": 204, "900 K": 205}, "gap_of_these_bands_eV": 2.62}, "structure": {"cell": {"a": 5.012, "b": 7.053, "c": 10.382, "alpha": 98.48, "beta": 92.13, "gamma": 92.15}, "sites": [["Ir", "1a", 0, 0, 0], ["Ir", "1g", 0, 0.5, 0.5], ["P", "2i", 0.2363, 0.3076, 0.2303], ["P", "2i", 0.4767, 0.0478, 0.8202], ["P", "2i", 0.4997, 0.3349, 0.6411], ["O", "2i", 0.0858, 0.2925, 0.3505], ["O", "2i", 0.0904, 0.2688, 0.1003], ["O", "2i", 0.1873, 0.0789, 0.8429], ["O", "2i", 0.2042, 0.3538, 0.6254], ["O", "2i", 0.3297, 0.8779, 0.0689], ["O", "2i", 0.3385, 0.6613, 0.4769], ["O", "2i", 0.3807, 0.5133, 0.2387], ["O", "2i", 0.452, 0.8608, 0.3062], ["O", "2i", 0.485, 0.1721, 0.2305]], "relaxed_in": "r²SCAN", "starting_structure": "a calculated one from the Materials Project"}, "ground_state": {"method": "r²SCAN", "program": "dft", "energy_above_hull_meV_per_atom": 0, "magnetic_order": "none"}, "notes_on_the_results": {"notes": ["The holes are so heavy that they may hop rather than move in bands, which the calculation assumes.", "The bands have a gap of 2.62 eV, against a gap of 2.77 eV without spin–orbit coupling.", "Within 0.3 eV of their top, the valence bands have maxima at the zone-boundary point k = (0.5, −0.5, 0.5) (one valley) and at the zone-boundary point k = (0.5, −0.5, 0) (one valley, 0.12 eV lower). Here k is in the reciprocal axes of the conventional cell. Valleys with a barrier of under 15 meV between them count as one. Where two bands cross, the interpolation can make the crossing look like a valley.", "The sums count the calculated bands' states within 1.2 eV of the band edges, with BoltzTraP2's limit on the Fermi function's argument (fd._FD_XMAX) set to 60. For the second set, our script finds the mean squared velocity at each energy in bins of 0.005 meV, on up to eight randomly shifted k-meshes.", "BoltzTraP2 interpolated the bands from 405 k-points that symmetry leaves distinct, and misses further points near the edges by about 1 meV. The crystal's lattice planes lie up to 10.3 Å apart, so each k-point near a band edge was put on a line of 12 across the zone, at right angles to those planes. As a check, the sums were repeated with lines of half as many, and with a Fourier series that is smoother from one line to the next, each time with other random shifts. That changes the given tables of Seebeck coefficients and conductivities by 3% or less, with a coefficient's size taken as at least 86 μV/K and at most 500."]}, "run_times": {"this_property": ["r²SCAN+SOC single point with band energies, 4 runs (26 atoms, 30 k-points): from 66 s (bands at 61 k-points) to 15 min (bands at 149 k-points) on 16 vCPUs, summing to 19 min.", "BoltzTraP2, band interpolation and Boltzmann transport, 3 runs (26 atoms, 10 bands): from 18 s (204 irreducible k-points) to 23 s (405 irreducible k-points) on 4 vCPUs (AMD EPYC), summing to 62 s.", "BoltzTraP2, band interpolation and search for valleys (26 atoms, 10 bands, 112 irreducible k-points): 2 s on 4 vCPUs (Intel Xeon).", "Together these used 5.1 vCPU-hours."]}}